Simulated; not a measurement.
{"formula": "LiCu3TiS4", "space_group": "P-43m", "property": "relaxed structure and ground state", "method": {"name": "r²SCAN", "program": "dft", "in_general": "The crystal is relaxed with density functional theory in a plane-wave PAW code, using r²SCAN, a meta-GGA functional, with spin. DFT starts from a learned potential's guess (PET-MAD or PET-OMat) where that lies near the starting structure, and from the starting structure too where the guess goes far. A few collinear magnetic orders are tried wherever a moment survives, and the relaxation keeps the starting symmetry unless such an order lowers it. All this is at 0 K, for perfectly ordered crystals, without zero-point energy, spin–orbit coupling, a Hubbard U or long-range dispersion forces."}, "structure": {"cell": {"a": 5.475}, "sites": [["Li", "1a", 0, 0, 0], ["Cu", "3c", 0, 0.5, 0.5], ["Ti", "1b", 0.5, 0.5, 0.5], ["S", "4e", 0.2603, 0.2603, 0.2603]], "relaxed_in": "r²SCAN", "starting_structure": "a calculated one, made by putting other elements into a structure from the Materials Project or the Crystallography Open Database and relaxing it with the learned potential PET-OMat", "before_relaxation": {"space_group": "P-43m", "cell": {"a": 5.496}, "sites": [["Li", "1a", 0, 0, 0], ["Cu", "3c", 0, 0.5, 0.5], ["Ti", "1b", 0.5, 0.5, 0.5], ["S", "4e", 0.2599, 0.2599, 0.2599]]}}, "values": {"volume_Å3_per_atom": 18.23, "density_g_per_cm3": 3.78, "formation_energy_eV_per_atom": -0.969, "cohesive_energy_eV_per_atom": 4.28, "band_gap_eV": 1.72, "least_direct_gap_eV": 2.12, "magnetic_order": "none"}, "notes_on_the_results": {"notes": ["Relaxed LiCu₃TiS₄: space group P-43m, 9 atoms in the primitive cell, 18.23 Å³ per atom, 3.78 g/cm³", "Neighbours: Li has 4 S at 2.47 Å [LiS₄ tetrahedron]. Cu has 4 S at 2.34 Å and 2 Ti at 2.74 Å [CuS₄ tetrahedron, angles 105 to 112°]. Ti has 4 S at 2.27 Å and 6 Cu at 2.74 Å [TiS₄ tetrahedron]. S has 1 Ti at 2.27 Å, 3 Cu at 2.34 Å and 1 Li at 2.47 Å. The shortest Li–Cu distance is 3.87 Å and Cu–Cu 3.87 Å.", "Formation energy: −0.969 eV per atom, from bcc Li (space group Im-3m), fcc Cu (space group Fm-3m), ω-Ti (space group P6/mmm, lower in r²SCAN than its usual form) and orthorhombic S₈ (space group Fddd).", "Magnetism: no moments survive from a start with parallel spins.", "Band gap (r²SCAN): 1.72 eV, indirect, from R to X. The least direct gap is 2.12 eV, at a point near k = (0.5, 0.5, 0.29). Here k is in the reciprocal axes of the conventional cell."]}, "run_times": {"this_calculation": ["The learned potential PET-MAD, first guess at the structure, which DFT may not use (9 atoms): 12 s on 4 vCPUs (AMD EPYC).", "r²SCAN single point, 2 runs (9 atoms): 7 s (256 k-points) and 20 s (54 k-points, spin-polarised) on 4 vCPUs.", "r²SCAN relaxation (9 atoms, 54 k-points, 4 steps): 7 s on 4 vCPUs (AMD EPYC).", "r²SCAN single point with band energies, 3 runs (9 atoms, 54 k-points): from 8 s (bands at 36 k-points) to 13 s (bands at 14 k-points) on 4 vCPUs, summing to 30 s.", "Together these used 5.1 vCPU-minutes."]}}